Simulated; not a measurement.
{"formula": "C17H15ClCuN2O2", "space_group": "P-1", "property": "refractive index and optical absorption", "method": {"name": "r²SCAN+rVV10 by independent particles, moved to HSE06's gap, without excitons, local fields, phonons or spin–orbit coupling", "program": "dft", "known_error": "We have no test on magnets, and in our tests on 54 other crystals with direct gaps over 1.2 eV, it missed the refractive index measured below the gap by 3% on average."}, "notes": ["In a magnet one shift for all transitions is crude, and those within an ion's own shell, which colour many such crystals, are missing. Local fields, which are strong in a molecule or a molecular ion, would lower the index most along its bonds, and can halve the birefringence, though they hardly changed a carbonate's.", "The onsets share the error of HSE06's gap. In our tests on nine magnetic oxides of copper, HSE06's gap was always wider than the measured one, by 1.4 eV on average.", "Coordinates of k are in the reciprocal axes of the conventional cell.", "The remaining notes are on the crystal's structure and ground state.", "r²SCAN binds monovalent Cu in oxides too weakly against divalent Cu and the metal, by about 0.1 eV for each Cu atom in our test against measurement. So it makes Cu₂O unstable against CuO and Cu, though the real one is stable. r²SCAN binds monovalent Cu in halides too weakly against divalent Cu and the metal, by 0.3 to 0.5 eV for each Cu atom in our tests against measurement. So it makes the real CuCl, CuBr and CuI unstable, and halides with less Cu too stable.", "Without a U, the gap in r²SCAN+rVV10 of a compound with moments on an open d shell can be several times too narrow.", "r²SCAN+rVV10 can choose the wrong magnetic order, or give one to a crystal that really has none."], "caution": "The crystal's structure or ground state is in some doubt; see the notes after the results.", "values": {"refractive_index_at_long_wavelengths": 1.85, "electronic_permittivity": 3.42, "refractive_index_at_589_nm": 1.92, "refractive_index_at_589_nm_by_polarisation": {"at 26° from a": 1.58, "at 37° from b": 1.99, "at 40° from c": 2.13}, "birefringence_at_long_wavelengths": 0.482, "birefringence_at_589_nm": 0.555, "abbe_number": 16, "onset_of_direct_absorption_at_1_per_μm_eV": 3.16, "onset_above_band_gap_eV": 0.33, "onset_of_direct_absorption_at_10_per_μm_eV": 4.17, "direct_absorption_at_589_nm_per_μm": 0, "efficiency_of_an_ideal_solar_cell_0.5_μm_thick_by_direct_absorption_percent": 2.4}, "structure": {"cell": {"a": 7.307, "b": 8.948, "c": 11.867, "alpha": 85.41, "beta": 72.03, "gamma": 84.59}, "sites": [["N", "2i", 0.169, 0.407, 0.2914], ["N", "2i", 0.2639, 0.5691, 0.0894], ["H", "2i", 0.0104, 0.0005, 0.3159], ["H", "2i", 0.035, 0.1261, 0.4941], ["H", "2i", 0.0559, 0.0223, 0.0952], ["H", "2i", 0.1399, 0.179, 0.9043], ["H", "2i", 0.1344, 0.3838, 0.4709], ["H", "2i", 0.2584, 0.4182, 0.7929], ["H", "2i", 0.2747, 0.6159, 0.6202], ["H", "2i", 0.3187, 0.9873, 0.7937], ["H", "2i", 0.359, 0.6765, 0.8018], ["H", "2i", 0.3563, 0.7645, 0.9978], ["H", "2i", 0.3914, 0.7873, 0.6064], ["H", "2i", 0.4568, 0.1186, 0.2473], ["H", "2i", 0.4648, 0.9693, 0.8911], ["H", "2i", 0.4802, 0.9284, 0.423], ["H", "2i", 0.4734, 0.3824, 0.4456], ["Cu", "2i", 0.2457, 0.6198, 0.2553], ["C", "2i", 0.0539, 0.1148, 0.3096], ["C", "2i", 0.0676, 0.1822, 0.4067], ["C", "2i", 0.0971, 0.1366, 0.091], ["C", "2i", 0.1005, 0.1954, 0.1987], ["C", "2i", 0.1246, 0.3294, 0.3949], ["C", "2i", 0.1458, 0.2206, 0.9864], ["C", "2i", 0.1575, 0.3423, 0.1949], ["C", "2i", 0.2047, 0.3695, 0.9808], ["C", "2i", 0.2095, 0.4296, 0.0857], ["C", "2i", 0.2612, 0.4611, 0.8755], ["C", "2i", 0.3154, 0.603, 0.8808], ["C", "2i", 0.3145, 0.6538, 0.9898], ["C", "2i", 0.3631, 0.7158, 0.4441], ["C", "2i", 0.389, 0.6836, 0.5645], ["C", "2i", 0.4209, 0.8503, 0.381], ["C", "2i", 0.4372, 0.8807, 0.2611], ["C", "2i", 0.4662, 0.9803, 0.7988], ["O", "2i", 0.2949, 0.6114, 0.4059], ["O", "2i", 0.3816, 0.7997, 0.1963], ["Cl", "2i", 0.0843, 0.2552, 0.6938]], "relaxed_in": "r²SCAN+rVV10", "starting_structure": "a measured one from the Crystallography Open Database"}, "ground_state": {"method": "r²SCAN+rVV10", "program": "dft", "energy_above_hull_meV_per_atom": 193, "magnetic_order": "antiferromagnetic", "kind_of_order_is_decided_in_this_method": false}, "notes_on_the_results": {"notes": ["Every transition is moved up by 1.35 eV, which makes the least direct gap 2.83 eV, as in HSE06. That is also its band gap.", "The transition across r²SCAN+rVV10's least direct gap, at the zone-boundary point k = (0.5, 0, 0), is forbidden or nearly so: its Kane energy 2|p|²/m is under 0.01 eV. The first transition at that point whose mean Kane energy is 1 eV or more lies 1.86 eV higher.", "Direct absorption that is under 1 per μm, but can still matter in a thick piece, begins at the least direct gap of 2.83 eV.", "Some polarisation reaches 1 per μm at 3.14 eV, and at 3.64 eV all of them do, a spread of 0.50 eV. The first polarisation lies at 49° from b and the last at 15° from a, 74° apart.", "Up to 10 eV, the mean ε₂, smoothed by 0.1 eV, has peaks of 6.5 at 5.3 eV, 2.5 at 6.3 eV and 2.2 at 8.6 eV.", "Sunlight (AM1.5G) offers 2.9 mA/cm² above the band gap of 2.83 eV, of which a film 500 nm thick on a mirror, with no reflection at its front, absorbs 1.1. With only the radiative loss of a perfect absorber with that gap, a film's efficiency would be 2.4%.", "The remaining notes are on the crystal's structure and ground state.", "The magnetic order is undecided, since the lowest states are too close to rank with confidence."]}, "run_times": {"this_property": ["HSE06 single point with band energies (76 atoms, 12 k-points, bands at 6 k-points, spin-polarised): 2.2 min on 32 vCPUs (Intel Xeon).", "r²SCAN+rVV10 single point with independent-particle optics (76 atoms, 60 k-points, 311 bands, k·p interpolation between the k-points, spin-polarised): 11 min on 16 vCPUs (Intel Xeon).", "r²SCAN+rVV10 single point with independent-particle optics (76 atoms, 60 k-points, 1 k-point for the optics, 90 empty bands, spin-polarised): 6.0 min on 16 vCPUs (Intel Xeon).", "Together these used 5.6 vCPU-hours."]}}